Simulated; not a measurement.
{"material": "amorphous Ga₁O₁.₀₉N₀.₂₇ on InP", "family": "amorphous insulators on silicon, germanium and other cubic channels", "design": {"channel": "InP", "host": "Ga", "guest": null, "share": 0.2, "nitrogen": 0.2}, "what": "one periodic stack of amorphous Ga₁O₁.₀₉N₀.₂₇ and InP(001), with two interfaces", "formula": "Ga75In48N23O90P40", "method": "A stack is periodic, with two abrupt interfaces on InP(001), and has no native oxide, interlayer, hydrogen or fixed charge. Both of the channel's faces end in In. The insulator has just enough extra anions to take the electrons of the faces' cut bonds. The insulator was melted and quenched between the faces by the learned potential PET-MAD, with every mass set to 25 u, under restraints that keep the channel whole, its back bonds free of anions, the anions apart and the film unpolarised. Then r²SCAN relaxed it for up to about eight steps at one k-point, with the channel's inner planes held, and lined up the two sides by the potentials at their atoms. The insulator's edges are medians over 6 cells of the glass alone, which PET-MAD quenched and r²SCAN relaxed. They are from PBE0 with 1/ε∞ of exact exchange, in one snapshot of PET-MAD's zero-point and 300 K vibrations. The channel's edges are HSE06's at r²SCAN's lattice, with the valence edge raised as spin–orbit coupling raises r²SCAN's. The code is our DFT code, but for the channel's lattice and spin–orbit shift and the glass's ε∞, which are VASP's.", "check_against_measurements": {"summary": "This method failed its check, against internal photoemission from one group on 12 channels and photoemission from seven groups on silicon. Between channels, a change in the insulator's conduction edge over the channel's valence edge was 0.68 eV off (root mean square), where 0.5 was allowed and predicting no change gives 0.70. A change of insulator was 0.69 eV off for electrons, against 0.64, and 0.87 for holes, against 0.92. Without silica, both were about twice as far off as predicting no change. Against internal photoemission, the conduction edges of insulators other than silica lay 0.5 eV too low on silicon, on average, and 0.5 eV too high on germanium. Barriers for holes were 0.7 eV too high on average, and Al₂O₃'s and HfO₂'s on silicon 0.9 to 2.3 eV too high. Nine of the alloy channels weren't compared, SiGe among them. The channel's gap, which the barrier for electrons subtracts, is unchecked, as are the density, the permittivity and the bonds.", "properties": {}}, "caveats": ["The potential feels no long-range field, and it sets where the ions near the interface end up, and so the interface's dipole. Melting eight pairs again in r²SCAN moved their mean barriers by up to 0.7 eV, and the standard errors leave that out.", "A stack has a gap if r²SCAN gives it over 0.3 eV at its one k-point. The others are averaged in, and the mean is unsound if they are the majority.", "By our own rule, a cell is partly crystallised if its cations' strongest Bragg peak is over half a perfect crystal's. Glassy ones have 0.15 to 0.4 of it, and some lie between.", "The hybrid's gaps of these glasses can miss those of real films by about 2 eV either way. Silica's is 9.9 eV against a measured 8.9 (Afanas'ev and Stesmans, 2000)."], "this_stack": {"electron_barrier_ev": 0.33, "hole_barrier_ev": 1.974, "r2scan_gap_at_one_k_point_ev": 1.376}, "mean_of_all_stacks": {"electron_barrier_ev": 0.614, "hole_barrier_ev": 1.69, "percent_with_a_gap": 100.0}, "partly_crystallised": false, "strongest_bragg_peak_of_the_cations": 0.112, "mean_atom_of_the_channel_faces": {"bonds_to_insulator_anions": 2.188, "bonds_to_insulator_cations": 0.375, "bonds_along_the_face": 0.0, "share_with_under_four_bonds": 0.062}, "largest_force_left_ev_angstrom": 0.067, "quench_ps": 14.1, "structure_from_learned_potential": {"lattice_angstrom": [[11.81, 0.0, 0.0], [0.0, 11.81, 0.0], [0.0, 0.0, 34.325]], "sites_fractional": [["In", 0.0229, 0.0332, 0.4318], ["In", 0.2721, 0.2451, 0.4225], ["In", 0.9819, 0.4618, 0.4234], ["In", 0.2781, 0.7543, 0.4223], ["In", 0.5145, 0.9948, 0.4217], ["In", 0.7494, 0.2655, 0.4446], ["In", 0.4923, 0.4714, 0.4373], ["In", 0.7174, 0.7007, 0.4352], ["P", 0.1373, 0.373, 0.3842], ["P", 0.3849, 0.1166, 0.3798], ["P", 0.1241, 0.8766, 0.3904], ["P", 0.3888, 0.6097, 0.3863], ["P", 0.6319, 0.372, 0.3902], ["P", 0.8715, 0.1364, 0.3924], ["P", 0.6422, 0.8579, 0.3866], ["P", 0.8752, 0.6186, 0.3906], ["In", 0.9982, 0.2478, 0.3445], ["In", 0.2461, 0.9958, 0.3431], ["In", 0.9995, 0.7511, 0.3459], ["In", 0.2546, 0.5043, 0.3424], ["In", 0.5087, 0.2554, 0.3438], ["In", 0.7571, 0.0033, 0.3463], ["In", 0.5027, 0.7498, 0.3441], ["In", 0.7474, 0.4979, 0.3447], ["P", 0.125, 0.125, 0.301], ["P", 0.375, 0.375, 0.301], ["P", 0.125, 0.625, 0.301], ["P", 0.375, 0.875, 0.301], ["P", 0.625, 0.125, 0.301], ["P", 0.875, 0.375, 0.301], ["P", 0.625, 0.625, 0.301], ["P", 0.875, 0.875, 0.301], ["In", 0.0, 0.0, 0.258], ["In", 0.25, 0.25, 0.258], ["In", 0.0, 0.5, 0.258], ["In", 0.25, 0.75, 0.258], ["In", 0.5, 0.0, 0.258], ["In", 0.75, 0.25, 0.258], ["In", 0.5, 0.5, 0.258], ["In", 0.75, 0.75, 0.258], ["P", 0.125, 0.375, 0.215], ["P", 0.375, 0.125, 0.215], ["P", 0.125, 0.875, 0.215], ["P", 0.375, 0.625, 0.215], ["P", 0.625, 0.375, 0.215], ["P", 0.875, 0.125, 0.215], ["P", 0.625, 0.875, 0.215], ["P", 0.875, 0.625, 0.215], ["In", 0.0, 0.25, 0.172], ["In", 0.25, 0.0, 0.172], ["In", 0.0, 0.75, 0.172], ["In", 0.25, 0.5, 0.172], ["In", 0.5, 0.25, 0.172], ["In", 0.75, 0.0, 0.172], ["In", 0.5, 0.75, 0.172], ["In", 0.75, 0.5, 0.172], ["P", 0.125, 0.125, 0.129], ["P", 0.375, 0.375, 0.129], ["P", 0.125, 0.625, 0.129], ["P", 0.375, 0.875, 0.129], ["P", 0.625, 0.125, 0.129], ["P", 0.875, 0.375, 0.129], ["P", 0.625, 0.625, 0.129], ["P", 0.875, 0.875, 0.129], ["In", 0.0023, 0.9955, 0.0834], ["In", 0.2513, 0.2513, 0.0866], ["In", 0.0067, 0.4931, 0.0853], ["In", 0.2528, 0.7487, 0.0834], ["In", 0.5045, 0.9975, 0.0876], ["In", 0.7499, 0.253, 0.0825], ["In", 0.5085, 0.4939, 0.0839], ["In", 0.7549, 0.7494, 0.0848], ["P", 0.1398, 0.3784, 0.0412], ["P", 0.3861, 0.1294, 0.048], ["P", 0.1301, 0.8761, 0.0369], ["P", 0.3885, 0.6248, 0.0419], ["P", 0.6248, 0.37, 0.035], ["P", 0.8816, 0.1275, 0.0393], ["P", 0.6404, 0.8915, 0.0429], ["P", 0.8811, 0.618, 0.0407], ["In", 0.0282, 0.2317, 0.9985], ["In", 0.2701, 0.0178, 0.9988], ["In", 0.0407, 0.7047, 0.9997], ["In", 0.2887, 0.4815, 0.9945], ["In", 0.4948, 0.225, 0.9904], ["In", 0.7502, 0.0212, 0.9922], ["In", 0.521, 0.7586, 0.0036], ["In", 0.7417, 0.5161, 0.9941], ["O", 0.2653, 0.7868, 0.8299], ["O", 0.8159, 0.1536, 0.716], ["N", 0.5519, 0.3935, 0.811], ["O", 0.9699, 0.3351, 0.6959], ["O", 0.2345, 0.4114, 0.6836], ["Ga", 0.1663, 0.8697, 0.6257], ["O", 0.0091, 0.5386, 0.6572], ["O", 0.2902, 0.9934, 0.7207], ["O", 0.4572, 0.0726, 0.6632], ["O", 0.4319, 0.7243, 0.6991], ["Ga", 0.2605, 0.866, 0.8758], ["O", 0.6414, 0.5626, 0.6553], ["O", 0.6134, 0.6242, 0.9769], ["Ga", 0.6523, 0.6314, 0.6027], ["Ga", 0.2324, 0.0791, 0.7661], ["Ga", 0.3667, 0.0267, 0.6235], ["Ga", 0.3191, 0.8402, 0.7104], ["O", 0.6345, 0.3064, 0.5874], ["Ga", 0.0689, 0.268, 0.486], ["Ga", 0.9798, 0.4795, 0.9297], ["O", 0.4061, 0.901, 0.8862], ["O", 0.4097, 0.8633, 0.4413], ["Ga", 0.2956, 0.4572, 0.6352], ["Ga", 0.1629, 0.514, 0.7802], ["O", 0.9612, 0.3682, 0.8819], ["Ga", 0.9267, 0.1942, 0.6798], ["Ga", 0.1767, 0.6198, 0.5871], ["O", 0.3525, 0.4432, 0.8585], ["Ga", 0.7572, 0.0439, 0.8408], ["Ga", 0.2389, 0.0829, 0.4945], ["Ga", 0.5306, 0.0389, 0.779], ["N", 0.6203, 0.2836, 0.669], ["Ga", 0.9, 0.663, 0.5511], ["O", 0.8158, 0.4454, 0.6342], ["O", 0.4054, 0.2561, 0.7024], ["O", 0.0398, 0.3584, 0.9544], ["Ga", 0.5308, 0.654, 0.7372], ["O", 0.5129, 0.725, 0.6116], ["Ga", 0.493, 0.0011, 0.8548], ["N", 0.4712, 0.6389, 0.7888], ["O", 0.1885, 0.0007, 0.8709], ["O", 0.0552, 0.9883, 0.5612], ["Ga", 0.4679, 0.2414, 0.6499], ["N", 0.4469, 0.4086, 0.6333], ["Ga", 0.3571, 0.8748, 0.492], ["O", 0.5573, 0.8426, 0.9478], ["Ga", 0.4242, 0.4949, 0.8077], ["Ga", 0.4156, 0.0966, 0.7144], ["N", 0.0816, 0.9347, 0.7823], ["O", 0.0098, 0.0689, 0.6721], ["N", 0.9527, 0.385, 0.5643], ["O", 0.3844, 0.9404, 0.5818], ["Ga", 0.2968, 0.3394, 0.7278], ["Ga", 0.6411, 0.1647, 0.9123], ["O", 0.6497, 0.1595, 0.9662], ["O", 0.9318, 0.9844, 0.4823], ["N", 0.9379, 0.9797, 0.8616], ["Ga", 0.924, 0.4187, 0.7478], ["Ga", 0.8878, 0.0373, 0.9113], ["Ga", 0.6371, 0.4058, 0.7622], ["Ga", 0.4882, 0.1845, 0.4772], ["N", 0.5656, 0.291, 0.8869], ["Ga", 0.4992, 0.8437, 0.5733], ["O", 0.6672, 0.2561, 0.7561], ["Ga", 0.8718, 0.3938, 0.8392], ["N", 0.7962, 0.7108, 0.5939], ["O", 0.5729, 0.057, 0.7274], ["Ga", 0.1095, 0.8549, 0.5377], ["N", 0.9294, 0.6856, 0.8685], ["O", 0.2809, 0.5752, 0.5517], ["O", 0.6256, 0.9217, 0.5801], ["O", 0.1923, 0.2336, 0.7447], ["Ga", 0.1023, 0.2674, 0.7889], ["Ga", 0.6316, 0.4236, 0.8615], ["O", 0.2808, 0.7753, 0.7562], ["O", 0.1351, 0.4008, 0.8173], ["Ga", 0.3978, 0.7719, 0.7996], ["N", 0.6054, 0.0917, 0.8232], ["O", 0.6096, 0.1334, 0.4487], ["N", 0.0108, 0.6231, 0.5884], ["Ga", 0.2493, 0.1462, 0.8584], ["O", 0.2111, 0.9312, 0.5047], ["Ga", 0.8622, 0.8557, 0.5022], ["O", 0.2648, 0.1415, 0.5438], ["O", 0.5769, 0.018, 0.9026], ["Ga", 0.5169, 0.4254, 0.5816], ["O", 0.9898, 0.6393, 0.945], ["Ga", 0.76, 0.8702, 0.5941], ["O", 0.1171, 0.5237, 0.895], ["Ga", 0.814, 0.1979, 0.7744], ["O", 0.0864, 0.2276, 0.5967], ["O", 0.9137, 0.4981, 0.7987], ["Ga", 0.5538, 0.4415, 0.6741], ["Ga", 0.532, 0.2336, 0.8352], ["O", 0.025, 0.8307, 0.6464], ["Ga", 0.5553, 0.6485, 0.9269], ["O", 0.8875, 0.7878, 0.7999], ["N", 0.373, 0.3569, 0.9553], ["O", 0.7645, 0.5006, 0.8581], ["O", 0.8332, 0.0452, 0.7902], ["Ga", 0.0403, 0.2578, 0.9107], ["O", 0.1695, 0.4457, 0.6034], ["Ga", 0.9322, 0.9414, 0.6716], ["O", 0.8481, 0.6757, 0.6775], ["O", 0.4016, 0.5273, 0.4868], ["O", 0.9871, 0.7669, 0.5187], ["O", 0.1806, 0.7865, 0.5801], ["Ga", 0.1217, 0.3563, 0.5623], ["Ga", 0.8734, 0.8359, 0.8537], ["O", 0.8558, 0.2143, 0.6299], ["O", 0.6578, 0.7371, 0.7278], ["O", 0.9728, 0.144, 0.9363], ["Ga", 0.4453, 0.4008, 0.9073], ["O", 0.4017, 0.1385, 0.8508], ["O", 0.6318, 0.566, 0.4627], ["Ga", 0.7321, 0.3093, 0.63], ["Ga", 0.9471, 0.644, 0.8137], ["O", 0.8431, 0.925, 0.551], ["Ga", 0.9378, 0.6998, 0.6323], ["Ga", 0.0671, 0.0113, 0.8331], ["Ga", 0.1585, 0.7987, 0.7887], ["Ga", 0.9596, 0.4793, 0.6092], ["O", 0.1968, 0.6334, 0.9796], ["O", 0.1856, 0.7719, 0.91], ["N", 0.1463, 0.151, 0.4562], ["Ga", 0.3571, 0.6511, 0.5153], ["O", 0.444, 0.7844, 0.5256], ["N", 0.7186, 0.3509, 0.5032], ["N", 0.9366, 0.349, 0.4665], ["O", 0.82, 0.5024, 0.9368], ["O", 0.5389, 0.1694, 0.529], ["Ga", 0.6629, 0.1798, 0.7093], ["N", 0.1728, 0.3646, 0.5114], ["N", 0.1549, 0.1373, 0.813], ["N", 0.8087, 0.9351, 0.9432], ["Ga", 0.2832, 0.2207, 0.9425], ["O", 0.7921, 0.8946, 0.6504], ["N", 0.3893, 0.1003, 0.9536], ["Ga", 0.3952, 0.7123, 0.646], ["Ga", 0.8012, 0.6099, 0.8965], ["Ga", 0.9231, 0.0525, 0.5329], ["O", 0.6857, 0.7109, 0.9037], ["O", 0.068, 0.4842, 0.7391], ["N", 0.3997, 0.312, 0.4614], ["O", 0.5464, 0.4893, 0.7259], ["O", 0.3851, 0.183, 0.6082], ["Ga", 0.0827, 0.439, 0.6871], ["O", 0.8792, 0.8845, 0.7199], ["O", 0.726, 0.8921, 0.8594], ["Ga", 0.4075, 0.1994, 0.557], ["Ga", 0.4496, 0.9588, 0.9365], ["Ga", 0.9299, 0.2335, 0.5807], ["O", 0.3429, 0.8672, 0.9702], ["O", 0.7809, 0.2862, 0.8194], ["Ga", 0.6798, 0.2386, 0.5409], ["Ga", 0.6721, 0.5172, 0.5131], ["O", 0.2942, 0.8362, 0.6568], ["O", 0.7426, 0.787, 0.4843], ["O", 0.3915, 0.1184, 0.7693], ["Ga", 0.7616, 0.7973, 0.6967], ["O", 0.1758, 0.1602, 0.977], ["O", 0.955, 0.2797, 0.7721], ["O", 0.2655, 0.7341, 0.4819], ["O", 0.3068, 0.4547, 0.7669], ["Ga", 0.1993, 0.4126, 0.8688], ["O", 0.1003, 0.6516, 0.7962], ["O", 0.207, 0.0206, 0.6234], ["O", 0.7811, 0.4617, 0.7288], ["O", 0.0093, 0.1819, 0.527], ["O", 0.8092, 0.1564, 0.5542], ["Ga", 0.1531, 0.0977, 0.5804], ["Ga", 0.288, 0.7301, 0.9517], ["Ga", 0.9222, 0.9196, 0.77], ["O", 0.3904, 0.0544, 0.4804], ["N", 0.5984, 0.5447, 0.5607], ["Ga", 0.7857, 0.5329, 0.6791], ["Ga", 0.3253, 0.399, 0.5047], ["O", 0.47, 0.9106, 0.8052], ["O", 0.2797, 0.6148, 0.6333], ["O", 0.4025, 0.6447, 0.9341], ["O", 0.5519, 0.5141, 0.8974], ["Ga", 0.8753, 0.4048, 0.5152], ["N", 0.1964, 0.2612, 0.8935], ["Ga", 0.6857, 0.8762, 0.9149], ["O", 0.8322, 0.5607, 0.5165], ["O", 0.4091, 0.355, 0.5497], ["O", 0.7755, 0.1332, 0.8859], ["Ga", 0.0675, 0.674, 0.8997]]}, "structure_after_r2scan": {"lattice_angstrom": [[11.81, 0.0, 0.0], [0.0, 11.81, 0.0], [0.0, 0.0, 34.325]], "sites_fractional": [["In", 0.0098, 0.0333, 0.4332], ["In", 0.2561, 0.244, 0.4241], ["In", 0.9729, 0.4647, 0.4252], ["In", 0.2706, 0.7566, 0.4209], ["In", 0.5084, 0.9942, 0.4217], ["In", 0.7341, 0.2713, 0.446], ["In", 0.4754, 0.4726, 0.4398], ["In", 0.7041, 0.6985, 0.4362], ["P", 0.128, 0.3756, 0.3852], ["P", 0.3761, 0.1184, 0.3816], ["P", 0.1156, 0.879, 0.3908], ["P", 0.3831, 0.6098, 0.3869], ["P", 0.6201, 0.3755, 0.3917], ["P", 0.8613, 0.1376, 0.3933], ["P", 0.637, 0.8579, 0.3874], ["P", 0.8667, 0.6206, 0.3919], ["In", 0.9934, 0.2448, 0.3451], ["In", 0.2428, 0.9938, 0.3434], ["In", 0.9959, 0.7488, 0.3461], ["In", 0.2513, 0.5016, 0.3425], ["In", 0.5045, 0.2526, 0.3445], ["In", 0.7547, 0.0012, 0.3463], ["In", 0.5, 0.7477, 0.3441], ["In", 0.7439, 0.4951, 0.3455], ["P", 0.125, 0.125, 0.301], ["P", 0.375, 0.375, 0.301], ["P", 0.125, 0.625, 0.301], ["P", 0.375, 0.875, 0.301], ["P", 0.625, 0.125, 0.301], ["P", 0.875, 0.375, 0.301], ["P", 0.625, 0.625, 0.301], ["P", 0.875, 0.875, 0.301], ["In", 0.0, 0.0, 0.258], ["In", 0.25, 0.25, 0.258], ["In", 0.0, 0.5, 0.258], ["In", 0.25, 0.75, 0.258], ["In", 0.5, 0.0, 0.258], ["In", 0.75, 0.25, 0.258], ["In", 0.5, 0.5, 0.258], ["In", 0.75, 0.75, 0.258], ["P", 0.125, 0.375, 0.215], ["P", 0.375, 0.125, 0.215], ["P", 0.125, 0.875, 0.215], ["P", 0.375, 0.625, 0.215], ["P", 0.625, 0.375, 0.215], ["P", 0.875, 0.125, 0.215], ["P", 0.625, 0.875, 0.215], ["P", 0.875, 0.625, 0.215], ["In", 0.0, 0.25, 0.172], ["In", 0.25, 0.0, 0.172], ["In", 0.0, 0.75, 0.172], ["In", 0.25, 0.5, 0.172], ["In", 0.5, 0.25, 0.172], ["In", 0.75, 0.0, 0.172], ["In", 0.5, 0.75, 0.172], ["In", 0.75, 0.5, 0.172], ["P", 0.125, 0.125, 0.129], ["P", 0.375, 0.375, 0.129], ["P", 0.125, 0.625, 0.129], ["P", 0.375, 0.875, 0.129], ["P", 0.625, 0.125, 0.129], ["P", 0.875, 0.375, 0.129], ["P", 0.625, 0.625, 0.129], ["P", 0.875, 0.875, 0.129], ["In", 0.9968, 0.9998, 0.084], ["In", 0.2475, 0.2549, 0.0868], ["In", 0.0033, 0.4966, 0.0858], ["In", 0.2469, 0.7526, 0.0836], ["In", 0.5016, 0.9998, 0.0879], ["In", 0.7445, 0.2557, 0.0832], ["In", 0.506, 0.4956, 0.0844], ["In", 0.7521, 0.7516, 0.0854], ["P", 0.1402, 0.3882, 0.042], ["P", 0.3772, 0.1276, 0.0486], ["P", 0.119, 0.878, 0.0379], ["P", 0.3844, 0.6289, 0.0436], ["P", 0.6149, 0.3678, 0.0354], ["P", 0.873, 0.1307, 0.0401], ["P", 0.6378, 0.894, 0.0436], ["P", 0.8706, 0.6161, 0.0417], ["In", 0.0196, 0.2452, 0.0039], ["In", 0.2522, 0.0218, 0.0001], ["In", 0.0252, 0.7071, 0.0013], ["In", 0.2879, 0.4943, 0.9936], ["In", 0.476, 0.2256, 0.9907], ["In", 0.7381, 0.0274, 0.9927], ["In", 0.5169, 0.7596, 0.0055], ["In", 0.7294, 0.5147, 0.9955], ["O", 0.2401, 0.7904, 0.8315], ["O", 0.7929, 0.1567, 0.7172], ["N", 0.5282, 0.3972, 0.8117], ["O", 0.9537, 0.3298, 0.6996], ["O", 0.2107, 0.4224, 0.6851], ["Ga", 0.1385, 0.8815, 0.6285], ["O", 0.9637, 0.5302, 0.6618], ["O", 0.2762, 0.0015, 0.7266], ["O", 0.4345, 0.0782, 0.665], ["O", 0.4057, 0.7333, 0.7013], ["Ga", 0.236, 0.8687, 0.8774], ["O", 0.6245, 0.5706, 0.6578], ["O", 0.6011, 0.6225, 0.9785], ["Ga", 0.6284, 0.6365, 0.605], ["Ga", 0.2281, 0.0977, 0.7692], ["Ga", 0.3427, 0.0346, 0.6255], ["Ga", 0.2923, 0.8473, 0.7137], ["O", 0.6075, 0.3096, 0.5885], ["Ga", 0.0488, 0.2704, 0.4876], ["Ga", 0.9601, 0.4799, 0.9303], ["O", 0.3823, 0.9026, 0.887], ["O", 0.3974, 0.8691, 0.442], ["Ga", 0.2733, 0.4676, 0.6366], ["Ga", 0.1369, 0.5143, 0.7821], ["O", 0.9377, 0.3662, 0.8837], ["Ga", 0.9029, 0.1964, 0.6804], ["Ga", 0.1488, 0.6297, 0.5897], ["O", 0.3286, 0.4449, 0.8595], ["Ga", 0.7342, 0.0463, 0.8426], ["Ga", 0.2163, 0.0844, 0.4974], ["Ga", 0.514, 0.0412, 0.7799], ["N", 0.5971, 0.2902, 0.6704], ["Ga", 0.8756, 0.6691, 0.5529], ["O", 0.7848, 0.4491, 0.6321], ["O", 0.3812, 0.263, 0.7033], ["O", 0.014, 0.358, 0.9563], ["Ga", 0.5049, 0.6598, 0.7386], ["O", 0.4898, 0.7293, 0.6143], ["Ga", 0.4691, 0.0033, 0.8558], ["N", 0.4476, 0.6439, 0.7908], ["O", 0.1601, 0.0013, 0.873], ["O", 0.0291, 0.9949, 0.5644], ["Ga", 0.445, 0.2504, 0.651], ["N", 0.4245, 0.417, 0.6353], ["Ga", 0.3365, 0.8804, 0.4917], ["O", 0.5348, 0.8452, 0.9499], ["Ga", 0.4001, 0.4988, 0.809], ["Ga", 0.3991, 0.1052, 0.7159], ["N", 0.0433, 0.9237, 0.7858], ["O", 0.9843, 0.0706, 0.6735], ["N", 0.9321, 0.3923, 0.5651], ["O", 0.3526, 0.9271, 0.5901], ["Ga", 0.2756, 0.3504, 0.7283], ["Ga", 0.6189, 0.1664, 0.913], ["O", 0.6312, 0.1625, 0.9669], ["O", 0.9124, 0.9891, 0.4837], ["N", 0.9105, 0.9801, 0.8616], ["Ga", 0.9012, 0.4177, 0.7493], ["Ga", 0.867, 0.0363, 0.9119], ["Ga", 0.6118, 0.4105, 0.7627], ["Ga", 0.4678, 0.1824, 0.4785], ["N", 0.5424, 0.2922, 0.8871], ["Ga", 0.4725, 0.8449, 0.575], ["O", 0.6456, 0.262, 0.757], ["Ga", 0.8481, 0.3905, 0.8409], ["N", 0.7688, 0.7206, 0.5944], ["O", 0.5541, 0.0616, 0.7284], ["Ga", 0.0848, 0.8625, 0.5406], ["N", 0.9058, 0.6864, 0.87], ["O", 0.2457, 0.5876, 0.5519], ["O", 0.5946, 0.931, 0.5812], ["O", 0.1766, 0.243, 0.7476], ["Ga", 0.0788, 0.2668, 0.7903], ["Ga", 0.6076, 0.4257, 0.8619], ["O", 0.2525, 0.7778, 0.7582], ["O", 0.112, 0.399, 0.8188], ["Ga", 0.3711, 0.7767, 0.8004], ["N", 0.5817, 0.0931, 0.8253], ["O", 0.5929, 0.1345, 0.4513], ["N", 0.9825, 0.6298, 0.5924], ["Ga", 0.2231, 0.1451, 0.8606], ["O", 0.1881, 0.9328, 0.5073], ["Ga", 0.8413, 0.8608, 0.5029], ["O", 0.2422, 0.1431, 0.5467], ["O", 0.5525, 0.0205, 0.9039], ["Ga", 0.4929, 0.4311, 0.583], ["O", 0.9755, 0.6386, 0.9469], ["Ga", 0.73, 0.8795, 0.5941], ["O", 0.095, 0.5228, 0.896], ["Ga", 0.7898, 0.1977, 0.7758], ["O", 0.0634, 0.2368, 0.5987], ["O", 0.8877, 0.4955, 0.8003], ["Ga", 0.5359, 0.4509, 0.6749], ["Ga", 0.5062, 0.235, 0.8355], ["O", 0.9961, 0.8398, 0.6481], ["Ga", 0.5352, 0.6441, 0.9294], ["O", 0.8481, 0.7811, 0.8012], ["N", 0.3556, 0.3589, 0.9559], ["O", 0.7422, 0.4989, 0.86], ["O", 0.8031, 0.0443, 0.7911], ["Ga", 0.016, 0.256, 0.9131], ["O", 0.1445, 0.455, 0.6061], ["Ga", 0.9015, 0.9465, 0.6737], ["O", 0.8218, 0.6853, 0.678], ["O", 0.3799, 0.5307, 0.4891], ["O", 0.9645, 0.7726, 0.5217], ["O", 0.1491, 0.7944, 0.5839], ["Ga", 0.1, 0.3667, 0.564], ["Ga", 0.8456, 0.8353, 0.8543], ["O", 0.8334, 0.2207, 0.631], ["O", 0.628, 0.7484, 0.73], ["O", 0.9573, 0.1361, 0.937], ["Ga", 0.423, 0.3992, 0.9072], ["O", 0.3757, 0.1393, 0.8524], ["O", 0.6127, 0.5693, 0.4647], ["Ga", 0.7064, 0.3114, 0.6304], ["Ga", 0.9178, 0.6426, 0.8149], ["O", 0.8155, 0.9318, 0.5513], ["Ga", 0.9037, 0.7166, 0.632], ["Ga", 0.0419, 0.0082, 0.8332], ["Ga", 0.1299, 0.7965, 0.791], ["Ga", 0.9302, 0.485, 0.6102], ["O", 0.1829, 0.6408, 0.984], ["O", 0.1655, 0.7693, 0.911], ["N", 0.1282, 0.1534, 0.4585], ["Ga", 0.3298, 0.656, 0.5158], ["O", 0.417, 0.7892, 0.5275], ["N", 0.6985, 0.3568, 0.5051], ["N", 0.9176, 0.3522, 0.4678], ["O", 0.802, 0.505, 0.9379], ["O", 0.5153, 0.1759, 0.5307], ["Ga", 0.6414, 0.1862, 0.7101], ["N", 0.1517, 0.3679, 0.5132], ["N", 0.1339, 0.1344, 0.8135], ["N", 0.7868, 0.9354, 0.944], ["Ga", 0.2625, 0.2242, 0.9438], ["O", 0.7624, 0.9009, 0.6511], ["N", 0.3687, 0.104, 0.9546], ["Ga", 0.3682, 0.7256, 0.6479], ["Ga", 0.7782, 0.6107, 0.8976], ["Ga", 0.8985, 0.0581, 0.5341], ["O", 0.6622, 0.7108, 0.9055], ["O", 0.0436, 0.4868, 0.7407], ["N", 0.3817, 0.3131, 0.4638], ["O", 0.5226, 0.4954, 0.7271], ["O", 0.3664, 0.1874, 0.6094], ["Ga", 0.0576, 0.4401, 0.6884], ["O", 0.8464, 0.8888, 0.7213], ["O", 0.6997, 0.8941, 0.8614], ["Ga", 0.3832, 0.2072, 0.5579], ["Ga", 0.4264, 0.9618, 0.9372], ["Ga", 0.9083, 0.241, 0.5813], ["O", 0.3162, 0.8749, 0.9686], ["O", 0.7575, 0.2815, 0.8218], ["Ga", 0.6563, 0.2442, 0.5419], ["Ga", 0.6505, 0.522, 0.5152], ["O", 0.2597, 0.8418, 0.6614], ["O", 0.7254, 0.7855, 0.4854], ["O", 0.3828, 0.1359, 0.7714], ["Ga", 0.7308, 0.8019, 0.6973], ["O", 0.1599, 0.1669, 0.9804], ["O", 0.9311, 0.2792, 0.7749], ["O", 0.2482, 0.7394, 0.4799], ["O", 0.2832, 0.4618, 0.7687], ["Ga", 0.1759, 0.4108, 0.8699], ["O", 0.0736, 0.6493, 0.7994], ["O", 0.1827, 0.0317, 0.6263], ["O", 0.7619, 0.4646, 0.7287], ["O", 0.987, 0.1861, 0.5289], ["O", 0.786, 0.1629, 0.5559], ["Ga", 0.1273, 0.1056, 0.5828], ["Ga", 0.2681, 0.7346, 0.9533], ["Ga", 0.8882, 0.914, 0.7721], ["O", 0.3676, 0.0545, 0.4846], ["N", 0.5756, 0.5501, 0.5627], ["Ga", 0.7778, 0.5352, 0.6787], ["Ga", 0.3035, 0.401, 0.5053], ["O", 0.4423, 0.9167, 0.805], ["O", 0.2563, 0.6243, 0.6346], ["O", 0.3843, 0.64, 0.9424], ["O", 0.5265, 0.5159, 0.8978], ["Ga", 0.8549, 0.4105, 0.5158], ["N", 0.1727, 0.2618, 0.8953], ["Ga", 0.662, 0.8774, 0.9166], ["O", 0.81, 0.5653, 0.5189], ["O", 0.3818, 0.3626, 0.5523], ["O", 0.7536, 0.1342, 0.8879], ["Ga", 0.0455, 0.6738, 0.9004]]}, "definitions": "The barrier for holes is the channel's valence edge less the insulator's, and that for electrons is the insulator's conduction edge less the channel's. By our own rule, the glass's valence edge passes over one filled level for every 20 anions, which in oxides usually puts it 0.2 to 0.7 eV under the highest, and with nitrogen can put it further. Its conduction edge passes over up to as many empty levels that are spread over fewer than ten atoms.", "run_times": ["r²SCAN and HSE06 on the channel's crystal in our DFT code (8 atoms): 28 s on 16 vCPUs (AMD EPYC).", "melt, quench and vibrations of the glass with PET-MAD, 6 runs (130 atoms): 6,587 to 6,992 s each on 4 vCPUs (AMD EPYC).", "r²SCAN relaxation of the glass in our DFT code, 6 runs (130 atoms): 190 to 612 s each on 16 vCPUs (AMD EPYC, Intel Xeon).", "levels of the glass in our DFT code, once with HSE06 and twice with dielectric-dependent PBE0, 6 runs (130 atoms): 542 to 1,882 s each on 16 vCPUs (AMD EPYC, Intel Xeon).", "melt and quench of the insulator on the channel with PET-MAD, 10 runs (276 atoms): 729 to 1,664 s each on 16 vCPUs (AMD EPYC, Intel Xeon).", "r²SCAN relaxation of the stack in our DFT code, 10 runs (276 atoms): 259 to 909 s each on 16 vCPUs (AMD EPYC, Intel Xeon)."]}